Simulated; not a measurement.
{"formula": "BaPd2Zn9", "space_group": "I4_1/amd", "property": "optical response and colour of a metal", "method": {"name": "r²SCAN", "program": "dft", "known_error": "In our tests on 21 metals, its reflectance near 633 nm missed the measured one by 4 percentage points in the median, but by 19 to 28 in copper, TiN and AuAl₂, and in an earlier test by 38 in VN."}, "notes": ["The spectrum is that of independent particles, without local fields or spin–orbit coupling. The free electrons' damping isn't calculated, but taken as 0.1 eV. The transitions between bands are smeared by 0.1 eV, and their lifetimes, which would smooth peaks and dips, are left out.", "A reflectance is a flat surface's at normal incidence, and the colour is that of its mirror reflection in daylight. They and ε are means over polarisations. The film is free-standing and has that mean ε, and the sunlight is AM1.5G. The sphere is far smaller than the wavelength, and a value for a range is a mean over photon energy.", "The lowest plasmon is taken as the first energy at which ε₁ rises through zero with an ε₂ under 2, or under 5 if that zero is sharp. The strongest peak of energy loss can lie far higher. Over 8 eV ε₁ often grazes zero, so the plasmon can be many eV wide, and another zero could have counted. Its energy hasn't been tested against measurement."], "values": {"unscreened_plasma_energy_of_free_electrons_eV": 3.55, "least_unscreened_plasma_energy_over_polarisations_eV": 3.47, "polarisation_of_plasmon_and_onset": "none, as they are those of the mean ε", "lowest_plasmon_eV": 11.52, "interband_onset_eV": null, "reflectance_percent": {"450 nm": 59, "550 nm": 66, "633 nm": 69, "650 nm": 70}, "permittivity_at_633_nm": {"ε1": -14, "ε2": 19}, "interband_ε2": {"0.5 eV": 144, "0.75 eV": 75, "1 eV": 41, "1.25 eV": 30, "1.5 eV": 26, "2 eV": 18, "3 eV": 11, "5 eV": 4.5}, "plasmonic_quality_−ε1/ε2_at_633_nm": 0.71, "colour_CIELAB": {"L*": 85, "a*": 0, "b*": 5, "C*": 5}, "sunlight_absorbed_by_an_opaque_piece_percent": 29, "daylight_through_a_10_nm_film_percent": 25, "width_of_hyperbolic_range_eV": 0.0, "absorption_of_a_small_sphere_in_water_um2_per_um3": {"400 to 700 nm": 18, "700 to 1350 nm": 3.7}, "mean_interband_ε2_from_800_to_2500_nm": 55}, "structure": {"origin_choice": 2, "cell": {"a": 10.729, "c": 7.002}, "sites": [["Ba", "4a", 0, 0.75, 0.125], ["Pd", "8d", 0, 0, 0.5], ["Zn", "4b", 0, 0.25, 0.375], ["Zn", "32i", 0.1249, 0.0412, 0.1895]], "relaxed_in": "r²SCAN", "starting_structure": "a calculated one from the Alexandria database"}, "ground_state": {"method": "r²SCAN", "program": "dft", "energy_above_hull_meV_per_atom": 16, "magnetic_order": "none"}, "notes_on_the_results": {"notes": ["The free electrons' plasma energy is 3.55 eV (3.5 across c and 3.7 along c). With the transitions between bands, the lowest plasmon lies at 11.52 eV, where the mean ε₁ rises through zero and ε₂, with the free electrons' part, is 1.2.", "The mean ε₂ of the transitions between bands is already over 1 at 0.3 eV, the lowest energy that is looked at, so no onset is given. A clear window, in which it stays under 1 just above the plasmon, is looked for only where the plasmon lies under 5 eV.", "At 633 nm, depending on the polarisation, it reflects 69% across c and 71% along c, a contrast of 2 points.", "The absorption of a small sphere of it in water has no strong, clear peak between 0.5 and 5 eV, but rises to 118 μm² per μm³ by 5 eV. The sphere's plasmon needs ε₁ near −3.5 and a small ε₂."]}, "run_times": {"this_property": ["r²SCAN single point with independent-particle optics (24 atoms, 160 k-points, 80-point k-mesh for the optics, 305 bands, k·p interpolation between the k-points): 80 s on 16 vCPUs (AMD EPYC)."]}}